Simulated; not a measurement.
{"formula": "ScF3", "space_group": "Pm-3m", "property": "relaxed structure and ground state", "method": {"name": "PBEsol", "program": "dft", "in_general": "The crystal is relaxed with density functional theory in a plane-wave PAW code, using PBEsol, a GGA functional, with spin. DFT starts from a learned potential's guess (PET-MAD or PET-OMat) where that lies near the starting structure, and from the starting structure too where the guess goes far. A few collinear magnetic orders are tried wherever a moment survives, and the relaxation keeps the starting symmetry unless such an order lowers it. All this is at 0 K, for perfectly ordered crystals, without zero-point energy, spin–orbit coupling, a Hubbard U or long-range dispersion forces."}, "values": {"volume_Å3_per_atom": 16.25, "density_g_per_cm3": 2.6, "formation_energy_eV_per_atom": -3.971, "band_gap_eV": 6.26, "least_direct_gap_eV": 6.79, "magnetic_order": "none"}, "structure": {"cell": {"a": 4.021}, "sites": [["Sc", "1a", 0, 0, 0], ["F", "3d", 0.5, 0, 0]], "relaxed_in": "PBEsol", "starting_structure": "a measured one from the Crystallography Open Database", "before_relaxation": {"space_group": "Pm-3m", "cell": {"a": 4.012}, "sites": [["Sc", "1a", 0, 0, 0], ["F", "3d", 0.5, 0, 0]]}}, "measured": ["Measured at 300 K: a = 4.012 Å (Hu et al., Journal of the American Chemical Society, 2014; COD 4127282). The relaxed volume is 0.7% larger."], "notes_on_the_results": {"notes": ["Relaxed ScF₃: space group Pm-3m, 4 atoms in the primitive cell, 16.25 Å³ per atom, 2.60 g/cm³", "Neighbours: Sc has 6 F at 2.01 Å [ScF₆ octahedron]. F has 2 Sc at 2.01 Å (180° apart).", "Formation energy: −3.971 eV per atom, from hcp Sc (space group P6_3/mmc) and F₂ molecules.", "Magnetism: no moments survive from a start with parallel spins.", "Band gap (PBEsol): 6.26 eV, indirect, from R to Γ. The least direct gap is 6.79 eV, at Γ."]}, "run_times": {"this_calculation": ["PBEsol single point, 2 runs (4 atoms): 1 s (9×9×9 k-mesh) and 2 s (128 k-points, spin-polarised) on 4 vCPUs (Intel Xeon).", "PBEsol relaxation (4 atoms, 128 k-points, 4 steps): 2 s on 4 vCPUs (Intel Xeon).", "PBEsol single point with band energies, 2 runs (4 atoms, 128 k-points): 1 s (bands at 45 k-points) and 1 s (bands at 4 k-points) on 4 vCPUs (Intel Xeon).", "Together these used 28 vCPU-seconds."]}}